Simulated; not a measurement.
{"formula": "Sr3InGa", "space_group": "Cmcm", "property": "magnetic ground state among collinear orders", "method": {"name": "r²SCAN", "program": "dft", "known_error": "On metals with no moment on V to Ni or in an f shell in our tests, it told rightly whether a magnet has a net moment or is an antiferromagnet in 4 of 7, gave moments to 7 of 18 that have no magnetic order, and made weak magnets' moments several times too large. Its competing phases and elements may have used any of our builds. Put on one zero, their energies agreed within 0.13 meV per atom in nine of ten, but about one magnetic run in fifty ended in another state."}, "notes": ["The moments are spins alone, and a site's is that within a sphere whose radius is about 0.4 of its atom's shortest bond."], "caution": "Some of these results are doubtful; see the notes after them.", "structure": {"cell": {"a": 5.667, "b": 22.771, "c": 5.64}, "sites": [["Sr", "4c", 0, 0.0774, 0.25], ["Sr", "4c", 0, 0.25, 0.25], ["Sr", "4c", 0, 0.4229, 0.25], ["In", "4c", 0, 0.6605, 0.25], ["Ga", "4c", 0, 0.8411, 0.25]], "relaxed_in": "r²SCAN", "starting_structure": "a calculated one from the Alexandria database"}, "values": {"magnetic_order": "antiferromagnetic", "kind_of_order_is_decided_in_this_method": true, "net_moment_μB_per_formula_unit": 0.0, "site_moments_μB": {"In": [0.21, -0.21], "Ga": [0.25, -0.25]}, "list_of_orders": [{"order": "the ground state's order (spins opposed in all of the Ga–In pairs at 4.01 Å and all of the Ga–Ga pairs at 7.74 Å)", "energy_meV_per_magnetic_atom": -0.1}, {"order": "Ga opposed to In (spins opposed in all of the Ga–In pairs at 4.01 Å and none of the Ga–Ga pairs at 7.74 Å)", "energy_meV_per_magnetic_atom": 0}, {"order": "no moments", "energy_meV_per_magnetic_atom": 10.1}]}, "ground_state": {"method": "r²SCAN", "program": "dft", "energy_above_hull_meV_per_atom": 76}, "notes_on_the_results": {"notes": ["By their coarse meshes of k-points, the list's energies can be several meV off.", "Spins are opposed in all of the Ga–In pairs at 4.00 Å and in all at 4.11 Å. The spins form (011) layers 1.0 to 1.7 Å apart, two up and two down. DFT often gives a metal weak moments that the real one lacks, so this one's may not be real.", "This is the lowest state found from 18 collinear starts. The list's distances and energies, per In or Ga atom, are from rougher runs with fewer k-points, on the structure relaxed from parallel spins. With the two compared states relaxed and with the full k-points, this state lies 1.5 meV per In or Ga atom below the state that parallel spins led to. Some spins of a parallel start turned over by themselves, so there is no relaxed parallel state to compare with."]}}